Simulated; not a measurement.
{"formula": "LiAu3TiTe4", "space_group": "P-43m", "property": "orbital make-up of the electronic states", "method": {"name": "r²SCAN+rVV10, with Löwdin's projections of the states", "program": "our DFT code", "known_error": "In our tests on 61 crystals, our DFT code and VASP agreed within 0.05 eV on a centre and 1 point on a share nine times in ten, but another choice of orbitals often changes a share by 10 to 60% of itself, and typically moves a centre by 0.1 eV, or by 0.3 for an early metal's d and 0.7 for a metal's p."}, "notes": ["Our DFT code projects the states on free atoms' orbitals, made orthogonal by Löwdin's method, and our own script averages over energy, so counts and shares are approximate.", "A shell's centre is the mean energy of the middle 80% of its filled states, over all its element's atoms, and its marks are the means around their 10% and 90% points. Its count includes its share of the bonds, so a formally empty shell has one too.", "Energies are from the valence-band top, and states are counted down to −12 eV, or −17 for Ti 3d, Te 5s and Te 5p. A shell may have gaps between its marks, so its centre is a mean and needn't be a level. Weight in a distant band can pull a mark far out, and the centre too.", "The shares of the highest filled and the lowest empty state are means over any states that are degenerate with them. Those within 0.3 eV can differ, since a flatter band nearby can outweigh that state.", "The rest of the states lies in shells that aren't named, such as most elements' outer s, or in no orbital, as between the atoms. Most metals' empty p shells aren't projected on, so their neighbours' counts and shares take in part of that weight.", "These states are calculated without spin–orbit coupling, which would split Au 5d and Te 5p.", "The remaining notes are on the crystal's structure and ground state.", "Without spin–orbit coupling, a narrow gap in r²SCAN+rVV10 of a compound of Sb, Te, Hg or Tl can be too wide as well as too narrow."], "values": {"filled_shells": {"Au 5d": {"electrons_per_atom": 9.7, "centre_eV": -4.34, "lower_mark_eV": -5.5, "upper_mark_eV": -2.1}, "Ti 3d": {"electrons_per_atom": 2.9, "centre_eV": -2.05, "lower_mark_eV": -5.8, "upper_mark_eV": -0.5}, "Te 5s": {"electrons_per_atom": 1.8, "centre_eV": -11.86, "lower_mark_eV": -12.3, "upper_mark_eV": -7.8}, "Te 5p": {"electrons_per_atom": 4.6, "centre_eV": -3.29, "lower_mark_eV": -5.7, "upper_mark_eV": -0.7}}, "shares_within_0.3_eV_of_the_valence_band_top_percent": {"Te 5p": 54, "Au 5d": 22, "Ti 3d": 20, "the rest": 4}, "shares_within_0.3_eV_of_the_conduction_band_bottom_percent": {"Ti 3d": 64, "Te 5p": 19, "Au 5d": 4, "Te 5s": 2, "the rest": 11}, "shares_of_the_highest_filled_state_percent": {"Te 5p": 73, "Au 5d": 23, "the rest": 5}, "shares_of_the_lowest_empty_state_percent": {"Ti 3d": 67, "Te 5p": 16, "Au 5d": 6, "Te 5s": 2, "the rest": 9}}, "structure": {"cell": {"a": 6.298}, "sites": [["Li", "1a", 0, 0, 0], ["Au", "3c", 0, 0.5, 0.5], ["Ti", "1b", 0.5, 0.5, 0.5], ["Te", "4e", 0.2535, 0.2535, 0.2535]], "relaxed_in": "r²SCAN+rVV10", "starting_structure": "a calculated one from the Open Quantum Materials Database"}, "ground_state": {"method": "r²SCAN+rVV10", "program": "our DFT code", "energy_above_hull_meV_per_atom": 63, "magnetic_order": "none"}, "run_times": {"this_property": ["Our DFT code, r²SCAN+rVV10 single point with density of states (9 atoms, 4×4×4 k-mesh, 9×9×9 k-mesh for the density of states): 21 s on 16 vCPUs (AMD EPYC)."]}}